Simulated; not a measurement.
{"formula": "Zn3TeO6", "space_group": "R-3", "property": "relaxed structure and formation energy", "method": {"name": "r²SCAN", "program": "dft", "known_error": "On oxides and halides in our tests, it missed measured formation enthalpies by 0.07 eV per atom and volumes by 1% on average. Its competing phases and elements may have used any of our builds. Put on one zero, their energies agreed within 0.13 meV per atom in nine of ten, but about one magnetic run in fifty ended in another state."}, "notes": ["A learned potential took the relaxation's first steps, and DFT finished it. No distortion of lower symmetry was looked for, except any that an order of spins or orbitals brings, so the crystal may be unstable against one.", "The values with spin–orbit coupling rest on a further run, with no atom moved. All the others leave it out.", "The hull is built from a list of measured and predicted phases of these elements, in the same method. Most of those were relaxed by a learned potential and then loosely by DFT, which in a few left the potential's cell as it was.", "A label such as Te1 counts that element's sites, in the structure's order.", "The formation energy is relative to hcp Zn, trigonal Te and O₂ molecules.", "The gap of an oxide of Zn, Cd, In or tetravalent Sn in r²SCAN is often half the real one."], "values": {"formation_energy_eV_per_atom": -1.442, "energy_above_hull_meV_per_atom": 30, "cohesive_energy_eV_per_atom": 3.82, "band_gap_eV": 2.12, "gap_is_direct": false, "least_direct_gap_eV": 2.26, "density_g_per_cm3": 6.22, "volume_Å3_per_atom": 11.21, "magnetic_order": "none", "formation_energy_with_spin_orbit_eV_per_atom": -1.435, "band_gap_with_spin_orbit_eV": 2.12, "least_direct_gap_with_spin_orbit_eV": 2.26, "dimensions_of_bonding": 3, "is_polar": false, "nearest_neighbours_Å": {"Te–O": 1.92, "Zn–O": 2.0}, "neighbours": {"Zn": "6 O at 2.00 to 2.37 Å", "Te1": "6 O at 1.93 Å [TeO₆ octahedron, angles 85 to 95°]", "Te2": "6 O at 1.92 Å [TeO₆ octahedron, angles 86 to 94°]", "O1": "1 Te at 1.93 Å and 3 Zn (1 at 2.04, 1 at 2.13 and 1 at 2.18 Å)", "O2": "1 Te at 1.92 Å and 3 Zn (1 at 2.00, 1 at 2.11 and 1 at 2.37 Å)"}, "shortest_distances_of_other_pairs_Å": {"Zn–Zn": 3.11}, "lowest_mixture_of_other_formulas": [{"formula": "Zn2TeO5", "space_group": "C2/c", "share_of_atoms": 0.8, "formation_energy_eV_per_atom": -1.371, "structure_is_from": "Alexandria"}, {"formula": "ZnO", "space_group": "P6_3mc", "share_of_atoms": 0.2, "formation_energy_eV_per_atom": -1.636, "structure_is_from": "the Materials Project"}], "energy_above_that_mixture_meV_per_atom": -18}, "measured": ["Measured on Zn3TeO6 (C2/c): volume 11.32 Å³/atom (293 K, diffraction)."], "structure": {"cell": {"a": 8.585, "c": 10.537}, "sites": [["Zn", "18f", 0.0383, 0.26, 0.2168], ["Te", "3a", 0, 0, 0], ["Te", "3b", 0, 0, 0.5], ["O", "18f", 0.0238, 0.1862, 0.8853], ["O", "18f", 0.0334, 0.2029, 0.4013]], "relaxed_in": "r²SCAN", "before_relaxation": {"source": "a calculated one from the Alexandria database", "space_group": "R-3", "cell": {"a": 8.711, "c": 10.764}, "sites": [["Zn", "18f", 0.0373, 0.2572, 0.218], ["Te", "3a", 0, 0, 0], ["Te", "3b", 0, 0, 0.5], ["O", "18f", 0.0275, 0.1873, 0.8853], ["O", "18f", 0.0384, 0.2047, 0.402]]}}, "notes_on_the_results": {"notes": ["Through its 6 O, Zn shares edges with 4 Zn and 2 Te, and corners with 4 Zn (Zn–O–Zn 114 to 121°) and 2 Te. Through its 6 O, each Te shares edges with 6 Zn, and corners with 6 Zn.", "The crystal lies 30 meV per atom above another structure of this formula, one built by analogy with a form of Zn₂CoTeO₆, in space group C2/c. That structure has a formation energy of −1.472 eV per atom and 11.5 Å³ per atom, and is listed with 20 atoms in its primitive cell. On its own mesh of k-points, that structure's gap is 2.0 eV in r²SCAN.", "Another structure of this formula, a measured one (COD 2211529) in space group C2/c, lies 24 meV per atom below the crystal.", "The relaxed crystal is itself among the listed phases, one built by analogy with a form of Mg₃TeO₆.", "No moments survive from a start with parallel spins.", "The band gap is indirect, from the zone-boundary point k = (0, 0.5, 1) to Γ. The least direct gap lies at Γ. Here k is in the reciprocal axes of the conventional cell."]}, "run_times": {"relaxation_and_ground_state": ["The learned potential PET-MAD, first guess at the structure, which DFT may not use (20 atoms): 17 s on 4 vCPUs (AMD EPYC).", "r²SCAN single point, 2 runs (20 atoms): 8 s (32 k-points) and 13 s (54 k-points, spin-polarised) on 4 vCPUs (Intel Xeon).", "r²SCAN single point (20 atoms, 196 k-points): 8 s on 16 vCPUs (Intel Xeon).", "r²SCAN relaxation (20 atoms, 54 k-points, 5 steps): 8 s on 16 vCPUs (Intel Xeon).", "r²SCAN single point with band energies (20 atoms, 54 k-points, bands at 63 k-points): 7 s on 16 vCPUs (Intel Xeon).", "r²SCAN single point with band energies (20 atoms, 54 k-points, bands at 25 k-points): 12 s on 4 vCPUs (Intel Xeon).", "r²SCAN+SOC single point with band energies (20 atoms, 32 k-points, bands at 10 k-points): 22 s on 16 vCPUs (Intel Xeon).", "Together these used 15 vCPU-minutes."]}}